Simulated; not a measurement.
{"formula": "Na3AuIn2", "space_group": "Fd-3m", "property": "electron–phonon coupling and superconductivity", "method": {"name": "Harmonic phonons and their coupling to the electrons by linear response in r²SCAN, without spin–orbit coupling, and then the isotropic Eliashberg equations, with an assumed μ* of 0.13, the conventional value (arXiv:cond-mat/9604124), which we take at the phonons' root mean square energy", "program": "dft", "known_error": "In our tests on 39 superconductors it gave 0.3 to 5.5 times the measured transition temperature, and typically 1.3 times, on 20 its λ was typically 1.5 times the value inferred from experiment, and a few metals that hardly superconduct, or don't, got transitions of up to 12 K."}, "notes": ["The mesh of phonons stands for a supercell 14 Å wide. The electrons' smearing of 0.4 eV, with which the phonons were calculated, can hide a weak charge-density wave. For the sums over the Fermi surface, the phonons and their coupling were interpolated onto a much denser mesh.", "Our own script gets the gap at 0 K, which is Δ and not 2Δ, from the isotropic transition by Mitrović's fit, the coherence length from that gap, and the penetration depth from λ and the plasma energy, as means over directions for a crystal without defects."], "caution": "Some of these results are doubtful; see the notes after them.", "values": {"electron_phonon_coupling_lambda": 0.5, "lambda_by_the_element_that_moves": {"Na": 0.15, "Au": 0.15, "In": 0.19}, "three_lowest_branches_share_of_lambda_percent": 12, "most_strongly_coupled_share_of_the_zone_that_gives_half_of_lambda_percent": 48, "superconducting_temperature_K": 0.61, "superconducting_temperature_at_other_mu_star_K": {"0.10": 1.1, "0.16": 0.31}, "superconducting_temperature_anisotropic_K": 0.66, "superconducting_temperature_by_mcmillans_formula_K": 0.72, "superconducting_temperature_by_allen_and_dynes_formula_K": 0.73, "superconducting_gap_meV": 0.092, "london_penetration_depth_nm": 90, "coherence_length_nm": 590, "sommerfeld_coefficient_with_phonon_enhancement_mJ_per_K2_per_mol_of_formula_units": 9.7, "states_of_both_spins_at_fermi_level_per_eV_per_atom": 0.46, "plasma_energy_eV": 2.7, "root_mean_square_fermi_speed_1e6_m_per_s": 0.39, "coupling_weighted_logarithmic_mean_phonon_energy_meV": 8.7, "coupling_weighted_root_mean_square_phonon_energy_meV": 11, "lambda_times_mean_square_phonon_energy_meV2": 64, "phonon_energy_below_which_half_of_lambda_lies_meV": 9.2, "highest_phonon_energy_meV": 22}, "structure": {"origin_choice": 2, "cell": {"a": 13.513}, "sites": [["Na", "48f", 0.4198, 0.125, 0.125], ["Au", "16c", 0, 0, 0], ["In", "32e", 0.2083, 0.2083, 0.2083]], "relaxed_in": "r²SCAN", "starting_structure": "a measured one from the Crystallography Open Database"}, "ground_state": {"method": "r²SCAN", "program": "dft", "energy_above_hull_meV_per_atom": 4, "magnetic_order": "none"}, "notes_on_the_results": {"notes": ["The anisotropic transition temperature is from equations that let the gap vary over the Fermi surface, and follow the density of states away from the Fermi level. At a quarter of that temperature, the middle 90% of the states at the Fermi level have gaps of 0.093 to 0.107 meV, a spread of 13% of their mean. With a transition under 1 K, that spread is unsure, and isn't among the values.", "With an eighth of the points on the mesh for the Fermi surface, λ comes out within 1%, and the transition within 0.1 K. The full mesh's density of states is within 3% of the converged one. The phonons' own mesh wasn't refined. At q = (0.5, 0.5, 0.5) in the reciprocal axes of the cell that is given, where a distortion would double the primitive cell, the phonons are merely interpolated, so an instability there could be missed.", "The Fermi level lies on a narrow peak, where the density of states is 34% above its mean over about 0.2 eV either way. The smeared phonons don't feel that peak, and scattering would wash it out, so λ may be too high. Spin–orbit coupling is left out, which may matter with Au."]}, "run_times": {"this_property": ["r²SCAN single point (24 atoms, 16 k-points): 18 s on 4 vCPUs (Intel Xeon).", "r²SCAN single point (24 atoms, 6×6×6 k-mesh): 15 s on 16 vCPUs (Intel Xeon).", "r²SCAN relaxation (24 atoms, 4×4×4 k-mesh, 2 steps): 17 s on 16 vCPUs (Intel Xeon).", "r²SCAN DFPT electron–phonon coupling with its ground state, Boltzmann resistivity and Eliashberg equations (24 atoms, 32 k-points, 4-point q-mesh, 864-point fine k- and q-mesh): 1.8 h on 60 vCPUs (Intel Xeon).", "Together these used 107 vCPU-hours."]}}